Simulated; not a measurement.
{"series": "Sc on Ba's site in different crystals", "what_changes": "the host, in order of its band gap", "about": "These values are gathered from the members' own records, and the series may have further members that aren't given here. A pair of members is compared in the methods that have both. The methods disagree on it if two put it in opposite orders, each by more than any stated margin, and it's otherwise too close to tell if one is within that margin. Signs are counted likewise. A percentage is null where the mean size is within the margin. Agreement between methods doesn't show that they're right.", "quantities": [{"quantity": "the donor level, at which it stops being positive, in eV below the conduction-band bottom", "methods_and_checks": ["Each member is one guest atom in a supercell at one k-point, corrected for the cell's size, and usually by a larger cell in r²SCAN, which in narrow gaps has four. With VASP its structures were searched for in PBEsol and relaxed in r²SCAN, with rVV10 where that is named. The hybrids HSE06 and DD-RSH-CAM, in our DFT code, start mainly from those and from each other's, and r²SCAN's levels are set against HSE06's band edges, so the three aren't independent. Spin–orbit coupling is left out. Where an element has several sites, members may be on different ones. A value that isn't settled is left out, and the members' own records have further doubts. On 104 measured levels r²SCAN was 14% of the gap off on average, which passed our mark. It missed on 3d metals on a site and in Ge. On 105 measured levels HSE06 was 13% of the gap off on average, which passed our mark. It missed on 3d metals on a site, on interstitials and in Ge. On 98 measured levels DD-RSH-CAM was 16% of the gap off on average, which passed our mark. It missed on 3d metals on a site, on interstitials, in Ge, on single acceptors, on interstitial hydrogen and on 3d metals. The tests of the method as it's run here weren't blind: the calculation, and our rules for which values count, were refined after results on those cases had been seen, though nothing was fitted to them. In earlier blind tests against measurement, all three passed our mark on hydrogen and missed it on single donors, and r²SCAN passed it on 3d metals and missed it on single acceptors. A level in the gap is never negative, so the tally of signs says nothing here."], "members": [{"member": "BaTiO3 (P4mm)", "note": "A hydrogen-like model gives it in r²SCAN and HSE06. The host is probably unstable at 0 K.", "r²SCAN": 0.0, "HSE06": 0.0, "DD-RSH-CAM": 0.64}, {"member": "BaTiO3 (R3m)", "note": "It isn't settled in r²SCAN.", "HSE06": 0.6, "DD-RSH-CAM": 1.34}], "agreement": {"margin": 0.05, "all methods": {"on_each_member's_sign": {"agree": 1, "disagree": 0, "too_close_to_tell": 1}, "on_each_pair's_order": {"agree": 1, "disagree": 0}}, "DD-RSH-CAM against HSE06": {"on_each_member's_sign": {"agree": 1, "disagree": 0, "too_close_to_tell": 1}, "on_each_pair's_order": {"agree": 1, "disagree": 0}, "mean_difference": 0.69, "mean_absolute_difference_as_percent_of_the_mean_size": 230.0, "mean_absolute_difference_in_changes_between_members_as_percent_of_their_mean_size": 16.7}}}, {"quantity": "formation energy from the elements at 0 K, with the Fermi level in mid-gap, in eV", "methods_and_checks": ["The guest comes from its element at 0 K, and any atom that it replaces returns to its own, so no compound limits their chemical potentials. The Fermi level is in the middle of HSE06's gap, and each method has its own lowest charge there. The elements have r²SCAN's structures and magnetic orders in each method, but for weak moments and moves worth under 0.05 eV, and any change that r²SCAN found in a larger supercell is added in each. Unless it's noted otherwise, the r²SCAN and rev-vdW-DF2 values are VASP's, shifted by our DFT code's difference from it on single points in r²SCAN. The HSE06 value comes from the same code and supercells as its levels, with no dispersion forces. The rev-vdW-DF2 value comes from single points in VASP on r²SCAN's structures and spins, at each charge within 0.5 eV of the lowest in r²SCAN. HSE06's and rev-vdW-DF2's formation energies haven't been checked against measurements."], "members": [{"member": "BaTiO3 (P4mm)", "note": "HSE06's value rests on elemental Sc, and a hybrid is poorly suited to a metal with partly filled d bands. The host is probably unstable at 0 K.", "r²SCAN": -0.97, "HSE06": -1.33, "rev-vdW-DF2": -0.66}, {"member": "BaTiO3 (R3m)", "note": "HSE06's value rests on elemental Sc, and a hybrid is poorly suited to a metal with partly filled d bands.", "r²SCAN": -0.47, "HSE06": -0.72, "rev-vdW-DF2": -0.18}], "agreement": {"margin": 0.1, "all methods": {"on_each_member's_sign": {"agree": 2, "disagree": 0}, "on_each_pair's_order": {"agree": 1, "disagree": 0}}, "HSE06 against r²SCAN": {"on_each_member's_sign": {"agree": 2, "disagree": 0}, "on_each_pair's_order": {"agree": 1, "disagree": 0}, "mean_difference": -0.305, "mean_absolute_difference_as_percent_of_the_mean_size": 42.4, "mean_absolute_difference_in_changes_between_members_as_percent_of_their_mean_size": 22.0}, "rev-vdW-DF2 against r²SCAN": {"on_each_member's_sign": {"agree": 2, "disagree": 0}, "on_each_pair's_order": {"agree": 1, "disagree": 0}, "mean_difference": 0.3, "mean_absolute_difference_as_percent_of_the_mean_size": 41.7, "mean_absolute_difference_in_changes_between_members_as_percent_of_their_mean_size": 4.0}}}]}